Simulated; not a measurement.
{"formula": "MgHgZn2S4", "space_group": "I-42m", "property": "point defect", "of": {"defect": "F on S's site"}, "method": {"name": "r²SCAN supercell at one k-point, searched from several starting structures in PBEsol, corrected for its size, and set against HSE06's band edges", "program": "VASP 6.6.1, with our DFT code for the band edges and the permittivity, and pydefect 0.10.1 for the correction"}, "notes": ["F₂ is taken as no richer than at 1000 K and 1 bar, and all else is at 0 K.", "The remaining notes are on the crystal's structure and ground state.", "The gap in r²SCAN is typically 20 to 30% too narrow, by our tests."], "caution": "Some of these results are doubtful; see the notes after them.", "structure": {"cell": {"a": 5.544, "c": 11.337}, "sites": [["Mg", "2a", 0, 0, 0], ["Hg", "2b", 0, 0, 0.5], ["Zn", "4d", 0, 0.5, 0.25], ["S", "8i", 0.2406, 0.2406, 0.1358]], "relaxed_in": "r²SCAN", "starting_structure": "a calculated one from the Alexandria database"}, "values": {"host_band_gap_eV": 2.68, "stable_charges": [1, -1], "transition_levels": [{"charges": "+1/-1", "above_valence_band_eV": 1.91, "below_conduction_band_eV": 0.77}], "formation_energy_with_fermi_level_at_valence_band_top_eV": {"+1": 0.31, "-1": 4.13}, "formation_energy_with_fermi_level_in_mid_gap_eV": 1.65, "growth_for_these_energies": {"favours_the_defect": "most", "chemical_potentials_from_elements_at_0_K_eV": {"F": -4.32, "S": -0.48}, "in_equilibrium_with": ["the phases into which the crystal would decompose, in its place", "elemental Hg", "solid HgS from the Materials Project", "solid MgS from the Materials Project", "solid MgF₂ from the Materials Project"]}}, "ground_state": {"method": "r²SCAN", "program": "our DFT code", "energy_above_hull_meV_per_atom": 31, "magnetic_order": "none"}, "notes_on_the_results": {"notes": ["Charges from +1 to −1 were calculated, in a supercell of 48 atoms whose images lie 10.4 Å apart. There, at one mean-value k-point, away from Γ, VASP relaxed 13 defect structures with PBEsol, and then, with r²SCAN, the best at each charge that the defect held. A relaxation stops, often at its first step in the second functional, once it is predicted to gain under 4 meV more in the first or 8 meV in the second, and that gain is counted. One that runs out of steps may have up to 50 meV left. The size correction (after Kumagai and Oba) uses a static permittivity of 9.9.", "Aligned by the mean electrostatic potential, HSE06's valence-band top lies 0.42 eV below r²SCAN's, and its conduction-band bottom 0.19 eV above r²SCAN's, whose gap is 2.07 eV with the supercell's settings. These values leave out spin–orbit coupling, which hardly changes the ground state's gap. Unless it is said below, a deep level stays put while those edges move, so its depth changes by that edge's shift.", "The level (+1/−1) takes more than one electron at once (negative U), and there the charge 0 lies 0.13 eV higher with its electron self-trapped (and its self-interaction taken out).", "At a charge of +1, it has 1 Mg at 1.90 Å and 1 Zn at 2.06 Å, where S had 2 Zn at 2.35 Å, 1 Mg at 2.44 Å and 1 Hg at 2.55 Å (of which 1 Hg is now 3.24 Å away and 1 Zn is now 3.63 Å away), and lies 0.7 Å off the site. At a charge of −1, it has 1 Mg at 1.88 Å and 1 Zn at 1.99 Å, where S had 2 Zn at 2.35 Å, 1 Mg at 2.44 Å and 1 Hg at 2.55 Å (of which 1 Hg is now 2.79 Å away and 1 Zn is now 3.64 Å away), and lies 1.4 Å off the site, and one Hg atom has moved 1.3 Å towards the defect's site.", "These energies put the crystal 31 meV per atom above its competing phases of other formulas, so it is taken as level with them, which narrows the chemical potentials' range or fixes them.", "The following capture's numbers are only for information, and aren't settled, since one of its two states is never stable. At a charge of 0 the defect can capture a hole from the valence-band top, which frees 2.04 eV. The atoms then move, by 12.2 amu^½ Å in mass-weighted distance, and give 1.05 eV to phonons, so the emission peaks at 0.99 eV. Of that relaxation, 0.15 eV is the correction for the cell's size, mostly for the ions' polarisation beyond it. The motion and its forces are only those within the cell. By the forces that set off that motion, the phonons' mean energy is 21 meV, and so the Huang–Rhys factor is 51. That makes the band 0.35 eV wide at half its height in the cold, and 0.56 eV at 300 K. The two states' parabolas cross 0.23 eV up, which is the classical barrier to capture without light. Any error in HSE06's gap passes into these energies. This capture is at the level (+1/0), 2.04 eV above the valence-band top and 0.63 eV below the conduction-band bottom. That isn't among the levels above, since the state at a charge of 0 misses being stable by 0.13 eV where it comes nearest. In that state the electron traps itself. 42% of its orbital is on one Hg, with 35% in all on three S nearby. The Hg's 3 bonds to S, of 2.46 to 2.49 Å, lengthen by between 0.17 and 0.25 Å. The Hg moves 0.86 Å relative to those neighbours.", "With the Fermi level at the valence-band top, the formation energy is 2.35 eV at a charge of 0. By these runs that charge is never stable.", "Only the nearest neighbours are listed, so longer bonds may be left out. HSE06 often makes so wide a gap too narrow, by a few tenths of an eV or, in the widest, by over 2 eV, so levels may lie further from one edge or both than is given, and one just inside the true gap may be missed. The edges' error also passes into the formation energies of charged states, and of those with a shallow or localised carrier."], "on_the_method": {"known_error": "Twenty donors' levels were 0.15 eV from measured ones on average, but the seven deeper than 0.1 eV were 0.4 off and the worst 1.4; formation energies were 0.5 eV off for Schottky and Frenkel pairs, nearly all in halides, and a like calculation of neutral oxygen vacancies was 0.8 eV off."}}, "run_times": {"this_property": ["Our DFT code, r²SCAN single point (8 atoms, 75 k-points): 6 s on 4 vCPUs (AMD EPYC).", "Our DFT code, HSE06 single point (8 atoms, 75 k-points): 24 s on 16 vCPUs (AMD EPYC).", "Our DFT code, r²SCAN single point with band energies (8 atoms, 147 k-points, bands at 4 k-points): 8 s on 4 vCPUs (AMD EPYC).", "Our DFT code, r²SCAN DFPT Γ-point phonons, permittivity and Born charges with their ground state (8 atoms, 5×5×5 k-mesh, further k-points of its own for the field's response): 35 s on 16 vCPUs (AMD EPYC).", "pydefect, finite-size charge corrections, 15 runs: 2 to 3 s each on 4 vCPUs, summing to 37 s.", "Its runs, timed or not, include those on the perfect crystal, and any on an element, but not those behind its hull of competing phases."]}}